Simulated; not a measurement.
{"property": "core-level binding energies and their shifts (XPS)", "surface": "bare monoclinic HfO₂(-111)", "species": "Si2Cl6 (hexachlorodisilane), after a reaction on the surface. It is split into Cl4Si2 (bonded to the surface's Hf and O) and 2 × Cl (bonded to the surface's Hf). Within the adsorbate 2 Si–Cl bonds opened.", "structure_from": "r²SCAN+rVV10 in our DFT code relaxed it, after a search with a learned potential. That search was for the whole adsorbate and met this product on the way, so other products may lie lower, and the barrier to it wasn't calculated. In that functional it lies at -4.22 eV from the clean slab and the free adsorbate.", "series": ["Core levels of the products of the adsorption of Si2Cl6 on bare oxides, changing the oxide", "Core levels of the products of the adsorption of Si2Cl6 on monoclinic HfO₂(-111), changing how the surface is ended"], "slab": "The slab was cut from the bulk crystal, with 3 trilayers, of which the lowest is held. Its back is bare and relaxed. Here its cell has 72 O, 36 Hf, 2 Si and 6 Cl in all, on 1.31 nm², which makes 0.76 of the added species per nm².", "definition": "A binding energy is the energy that takes one electron out of that atom's core shell, with the other electrons relaxed and the nuclei held, as in the main line of an X-ray photoelectron spectrum (XPS). It counts from the clean face's vacuum level, with the substrate's own lines held where they are on the clean face, as spectra are aligned in practice. A measured spectrum counts from the sample's Fermi level, and so lies several eV lower, so it's the distances between the lines here, the substrate's included, that compare with one. A shift is this line less the other, so that a positive one is a higher binding energy. Its initial-state part is the change in the depth of the shell's Kohn–Sham level without a hole, and its final-state part is the rest, which is negative where the hole is better screened. Satellites, multiplets and vibrations are left out.", "method": "Plane-wave PAW DFT in VASP 6.6.1, in r²SCAN, HSE06 and PBEsol, all on that one structure, with a cutoff of 450 eV, real-space projectors, Gaussian smearing of 0.05 eV, the Γ point, and the Coulomb kernel cut off across the vacuum. The PAW files are O, Hf_sv_GW, Si_GW and Cl_GW. Each energy is the difference of two self-consistent total energies, with and without the hole (ΔSCF). The hole is spherical and has no spin, and the rest of the core is frozen. The runs have no spin. The electron leaves the slab. Our own classical correction turns the thin slab, with a hole in every cell, into a thick solid with one hole. It treats the hole as a charge in a layered dielectric (after Komsa and Pasquarello, Phys. Rev. Lett. 110, 095505, 2013), whose permittivity is the slab's own answer to a field in r²SCAN. With a hole the bands' fillings are held, with few or no empty bands, so VASP's warnings of too few bands and of their order are expected. The energy is minimised until a step gains under 3 meV, or for at most 16 steps (twice, if those still gain over 30), in PBEsol from the ground state's orbitals, and then in each other functional from the last one's. That aims at the state which grows out of the ground state, though where the hole pulls an empty level down, electrons can drift into it. Charges are Bader's, from critic2, and count the hole's own. They're only a rough guide to a shift, since a hole makes its atom's basin swell, and the border between two atoms of one element moves easily. So a species' gain of Bader electrons overstates what the hole draws from the slab, most of all where its atom is bonded to the surface. A bond here is a distance within about 0.4 Å of the sum of two covalent radii.", "scale": "The calculation gives only differences, so each functional is made to match one measured line of each element, which no shift depends on: Si 2p3/2 at 107.1 eV in SiH4 gas (our estimate from the 107.3 eV that Ozaki et al., 2016 give for Si 2p, which we take for the doublet's centre); Cl 2p3/2 at 207.39 eV in HCl gas (as given by Beach, 1985); Hf 4f7/2 at 14.2 eV from the Fermi level in hafnium (as given by the X-Ray Data Booklet), with HSE06 made to match r²SCAN on HfCl4 gas instead; O 1s at 539.9 eV in H2O gas (as given by Ozaki et al., 2016). ", "known_errors": "Our lab check was on OH, water and small molecules on oxides, half of them on TiO₂. r²SCAN missed 14 measured shifts between two lines of one element in one sample by 0.30 eV on average, or 11% of their mean size (HSE06 by 0.31 eV and PBEsol by 0.29 eV), and by 1.1 at most, and had the right sign in 14 of the 14 of 0.2 eV or more. It missed 4 distances between lines of unlike elements by 0.34 eV on average, or 0.16% (HSE06 by 0.26 eV and PBEsol by 0.53 eV), and by 0.5 at most. That met our own marks. It had no case like this one, with such a species on this sort of substrate, so these values' errors may be larger. A transition metal's own line in a compound is less sure: r²SCAN missed 6 measured shifts of Ti, Cr, Fe and Co between gases by 0.45 eV on average, or 18% (HSE06 by 0.30 eV). The scale of Hf is set in a metallic crystal, and carries over to other materials less well. On such scales r²SCAN's binding energies of gases were off from measurements by -0.1 to +0.1 eV for Sn, -1.2 to -0.3 eV for Ti, -1.1 to -0.3 eV for Cr, +0.3 to +0.4 eV for Fe and +0.2 to +0.9 eV for Co (at most 0.3%), and no other element was tested. A distance between such a line and another element's has that error too, and shifts between like compounds should be surer. On the molecules by which we chose the PAW files, r²SCAN's shifts differed on average from those of all-electron PySCF, whose whole core relaxes, by 0.18 eV for Si (7%; 6 molecules; 0.11 eV in the final-state part alone), 0.09 eV for Cl (3%; 7 molecules; 0.03 eV in the final-state part alone), 0.04 eV for Hf (2%; 3 molecules; 0.25 eV in the final-state part alone) and 0.03 eV for O (2%; 8 molecules; 0.05 eV in the final-state part alone). In tests on a few insulators and semiconductors, a line moved by 0.03 eV on average and 0.16 at most with the holes twice as far apart, at the same coverage (21 holes, in PBEsol); by 0.03 eV on average and 0.10 at most with a thicker slab (9 holes, in PBEsol); by 0.01 eV on average and 0.08 at most with a finer k-mesh (15 holes, in PBEsol); by 0.03 eV on average and 0.13 at most with a cutoff of 600 eV and exact projectors (9 holes, in r²SCAN). Between our thin slabs of one compound, the distance of the substrate's own lines from each other varies by up to about 0.4 eV (0.7 in SrTiO₃). No shift of a surface species from a free molecule was checked against measurements, and such a one also has the error of the face's vacuum level. The lines are for this coverage, and include the field of the species in the other cells. In three PBEsol tests outside metals, a quarter of the coverage moved a line by 0.14 to 0.37 eV, or 14 to 27% of the species' change to the vacuum level. A line also depends on its structure: bonds 0.02 Å shorter moved one molecule's Hf 4f by 0.22 eV.", "substrate": {"about": "Its own lines are of a hole on one atom near the clean slab's middle, which is only 4 Å under its outermost atoms, moved by their initial-state shifts to the mean of that element's atoms there.", "binding_energy_eV": {"Hf 4f7/2": {"r²SCAN": 21.57, "HSE06": 21.54, "PBEsol": 21.24}, "O 1s": {"r²SCAN": 535.48, "HSE06": 535.48, "PBEsol": 535.65}}, "standard_deviation_of_those_atoms'_levels_in_r²SCAN_eV": {"Hf": 0.1, "O": 0.33}, "electronic_permittivity_in_the_slab's_middle_in_r²SCAN": 4.5, "change_of_the_vacuum_level_from_the_clean_face's_in_r²SCAN_eV": 0.16}, "lines": [{"line": "Si 2p3/2", "atom": "Si1", "which_is": "Si in Cl4Si2, bonded to 2 Cl and Si, and to O of the surface", "atoms_like_it_with_itself": 2, "bond_lengths_ang": {"Cl": [2.02, 2.05], "Si": [2.34], "surface O": [1.61]}, "height_over_the_clean_face's_outermost_heavy_atom_ang": 1.7, "binding_energy_eV": {"r²SCAN": 108.02, "HSE06": 108.15, "PBEsol": 107.87}, "shifts": [{"from": "free Si2Cl6's Si bonded to 3 Cl and Si", "eV": {"r²SCAN": -1.16, "HSE06": -1.15, "PBEsol": -1.18}, "initial-state_part_in_r²SCAN_eV": -0.26, "final-state_part_in_r²SCAN_eV": -0.9}], "in_r²SCAN": {"bader_charge_without_and_with_the_hole_e": [2.47, 1.69], "species'_gain_of_bader_electrons_with_the_hole": 0.31, "range_of_the_like_atoms'_initial-state_shifts_from_this_one_eV": [0.0, 0.28], "correction_for_the_hole's_images_already_included_eV": 2.65}}, {"line": "Cl 2p3/2", "atom": "Cl2", "which_is": "Cl, bonded to 2 Hf of the surface", "atoms_like_it_with_itself": 1, "bond_lengths_ang": {"surface Hf": [2.55, 2.98]}, "height_over_the_clean_face's_outermost_heavy_atom_ang": 0.9, "binding_energy_eV": {"r²SCAN": 203.47, "HSE06": 203.46, "PBEsol": 203.52}, "shifts": [{"from": "free Si2Cl6's Cl bonded to Si", "eV": {"r²SCAN": -2.99, "HSE06": -3.0, "PBEsol": -2.9}, "initial-state_part_in_r²SCAN_eV": -1.54, "final-state_part_in_r²SCAN_eV": -1.45}], "in_r²SCAN": {"bader_charge_without_and_with_the_hole_e": [-0.7, 0.02], "species'_gain_of_bader_electrons_with_the_hole": 0.22, "correction_for_the_hole's_images_already_included_eV": 2.44}}, {"line": "Cl 2p3/2", "atom": "Cl3", "which_is": "Cl, bonded to Hf of the surface", "atoms_like_it_with_itself": 1, "bond_lengths_ang": {"surface Hf": [2.46]}, "height_over_the_clean_face's_outermost_heavy_atom_ang": 1.0, "binding_energy_eV": {"r²SCAN": 203.09, "HSE06": 203.08, "PBEsol": 203.14}, "shifts": [{"from": "free Si2Cl6's Cl bonded to Si", "eV": {"r²SCAN": -3.36, "HSE06": -3.39, "PBEsol": -3.28}, "initial-state_part_in_r²SCAN_eV": -1.99, "final-state_part_in_r²SCAN_eV": -1.37}], "in_r²SCAN": {"bader_charge_without_and_with_the_hole_e": [-0.71, 0.04], "species'_gain_of_bader_electrons_with_the_hole": 0.21, "correction_for_the_hole's_images_already_included_eV": 2.46}}, {"line": "Cl 2p3/2", "atom": "Cl4", "which_is": "Cl in Cl4Si2, bonded to Si, and to Hf of the surface", "atoms_like_it_with_itself": 2, "bond_lengths_ang": {"Si": [2.05], "surface Hf": [3.11]}, "height_over_the_clean_face's_outermost_heavy_atom_ang": 1.9, "binding_energy_eV": {"r²SCAN": 205.78, "HSE06": 205.8, "PBEsol": 205.71}, "shifts": [{"from": "free Si2Cl6's Cl bonded to Si", "eV": {"r²SCAN": -0.67, "HSE06": -0.66, "PBEsol": -0.71}, "initial-state_part_in_r²SCAN_eV": 0.48, "final-state_part_in_r²SCAN_eV": -1.15}], "in_r²SCAN": {"bader_charge_without_and_with_the_hole_e": [-0.72, 0.01], "species'_gain_of_bader_electrons_with_the_hole": 0.17, "correction_for_the_hole's_images_already_included_eV": 2.62}}, {"line": "Cl 2p3/2", "atom": "Cl5", "which_is": "Cl in Cl4Si2, bonded to Si", "atoms_like_it_with_itself": 2, "bond_lengths_ang": {"Si": [2.02]}, "height_over_the_clean_face's_outermost_heavy_atom_ang": 3.0, "binding_energy_eV": {"r²SCAN": 205.56, "HSE06": 205.59, "PBEsol": 205.52}, "shifts": [{"from": "free Si2Cl6's Cl bonded to Si", "eV": {"r²SCAN": -0.9, "HSE06": -0.88, "PBEsol": -0.91}, "initial-state_part_in_r²SCAN_eV": 0.0, "final-state_part_in_r²SCAN_eV": -0.9}], "in_r²SCAN": {"bader_charge_without_and_with_the_hole_e": [-0.73, 0.03], "species'_gain_of_bader_electrons_with_the_hole": 0.17, "correction_for_the_hole's_images_already_included_eV": 2.76}}, {"line": "Hf 4f7/2", "atom": "Hf6", "which_is": "surface Hf bonded to 6 O, and to Cl of the species", "atoms_like_it_with_itself": 5, "bond_lengths_ang": {"O": [1.99, 1.99, 2.02, 2.14, 2.26, 2.42], "species Cl": [3.11]}, "height_over_the_clean_face's_outermost_heavy_atom_ang": -1.2, "binding_energy_eV": {"r²SCAN": 21.71, "HSE06": 21.71, "PBEsol": 21.36}, "shifts": [{"from": "the substrate's own line", "eV": {"r²SCAN": 0.14, "HSE06": 0.17, "PBEsol": 0.12}, "initial-state_part_in_r²SCAN_eV": 0.08, "final-state_part_in_r²SCAN_eV": 0.06}], "in_r²SCAN": {"bader_charge_without_and_with_the_hole_e": [2.6, 2.73], "range_of_the_like_atoms'_initial-state_shifts_from_this_one_eV": [-0.19, 0.3], "correction_for_the_hole's_images_already_included_eV": 2.29}}, {"line": "O 1s", "atom": "O7", "which_is": "surface O bonded to 3 Hf, and to Si of the species", "atoms_like_it_with_itself": 1, "bond_lengths_ang": {"Hf": [2.22, 2.42, 2.53], "species Si": [1.64]}, "height_over_the_clean_face's_outermost_heavy_atom_ang": -0.2, "binding_energy_eV": {"r²SCAN": 537.36, "HSE06": 537.38, "PBEsol": 537.39}, "shifts": [{"from": "the substrate's own line", "eV": {"r²SCAN": 1.88, "HSE06": 1.9, "PBEsol": 1.74}, "initial-state_part_in_r²SCAN_eV": 1.41, "final-state_part_in_r²SCAN_eV": 0.47}], "in_r²SCAN": {"bader_charge_without_and_with_the_hole_e": [-1.54, -0.92], "correction_for_the_hole's_images_already_included_eV": 2.45}}, {"line": "O 1s", "atom": "O8", "which_is": "surface O bonded to 2 Hf, and to Si of the species", "atoms_like_it_with_itself": 1, "bond_lengths_ang": {"Hf": [2.21, 2.28], "species Si": [1.61]}, "height_over_the_clean_face's_outermost_heavy_atom_ang": 0.2, "binding_energy_eV": {"r²SCAN": 536.86, "HSE06": 536.86, "PBEsol": 536.92}, "shifts": [{"from": "the substrate's own line", "eV": {"r²SCAN": 1.38, "HSE06": 1.38, "PBEsol": 1.27}, "initial-state_part_in_r²SCAN_eV": 0.82, "final-state_part_in_r²SCAN_eV": 0.56}], "in_r²SCAN": {"bader_charge_without_and_with_the_hole_e": [-1.51, -0.89], "correction_for_the_hole's_images_already_included_eV": 2.48}}], "agreement_of_the_functionals": {"shifts_whose_sign_they_agree_on": 8, "shifts_whose_sign_they_disagree_on": 0, "their_mean_span": "0.08 eV, or 5% of the shifts' mean size"}, "clean_face's_top_atoms'_binding_energies_in_r²SCAN_eV": ["O bonded to 2 Hf, 0.0 Å deep: 534.35", "Hf bonded to 6 O, 1.4 Å deep: 21.67", "O bonded to 3 Hf, 0.5 Å deep: 535.17", "Hf bonded to 7 O, 1.4 Å deep: 21.33", "O bonded to 4 Hf, 2.2 Å deep: 535.37", "O bonded to 3 Hf, 1.0 Å deep: 535.04", "O bonded to 3 Hf, 2.5 Å deep: 535.28"], "structure": {"about": "In Å, with z along the outward normal. The atoms with lines are numbered, and the rest of the species and the slab's nearest atoms follow.", "cell_ang": [[11.87, 0.0, 0.0], [-4.945, 11.033, 0.0], [0.0, 0.0, 22.0]], "atoms": ["Si1 0.00 0.00 0.00", "Cl2 7.45 1.01 -0.81", "Cl3 1.51 4.26 -0.64", "Cl4 3.58 1.18 0.19", "Cl5 -0.55 1.44 1.31", "Hf6 3.87 1.11 -2.91", "O7 2.42 -0.53 -1.88", "O8 -0.36 0.41 -1.52", "Si 2.30 -0.36 -0.26", "Cl -0.90 -1.77 0.52", "Cl 3.06 -2.12 0.49", "O 3.73 0.60 -4.83", "O 5.75 1.63 -3.27", "O 3.41 3.04 -2.51", "O 4.96 -0.68 -2.50", "Hf 9.82 1.34 -2.58", "Hf 0.73 -0.45 -3.33", "O 1.73 1.45 -3.55", "Hf 1.33 3.51 -2.98", "Hf 3.85 -2.51 -2.53", "Hf 6.94 -0.19 -3.00", "O 1.92 -2.18 -3.83", "O 10.92 0.49 -4.10", "O -0.62 2.90 -2.69", "O -0.41 -2.04 -2.82", "O 8.98 -0.68 -2.44", "O 8.87 3.22 -2.20", "O 0.14 5.29 -3.16", "O 8.18 1.36 -3.83", "Hf 6.99 3.29 -3.11", "Hf 2.07 1.59 -5.70", "O 5.33 -3.38 -1.69", "O 2.56 5.05 -3.82", "O 3.31 6.84 -2.17", "O 5.90 4.03 -1.69"]}, "run_times": ["the ground state of a slab in VASP, in PBEsol and then r²SCAN and then HSE06, with its answer to a field (116 atoms): 2,461 s on 16 vCPUs (Intel Xeon).", "a core hole of a slab in VASP, in PBEsol and then r²SCAN and then HSE06, 8 runs (116 atoms): 1,834 to 3,024 s each on 16 vCPUs (AMD EPYC, Intel Xeon)."]}